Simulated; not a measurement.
{"subject": "A step of wet etching: the Si–C bond of Si(OH)₃–CH₂Cl, attacked in water by HF, with 3 further water molecules", "context": "The cluster is a free molecule that stands for one site of a low-k film, as made or after a plasma, with no lattice to hold it. The etchant is met in dilute HF. Clusters and etchants are crossed systematically, so this needn't be a workable etch, and one step's rate isn't a film's etch rate.", "cluster_smiles": "O[Si:1](O)(O)[CH2:2]Cl", "etchant_smiles": "[FH:3]", "numbered_atoms": "1 is the centre, 2 leaves it, and 3 or an atom like it attacks. Protons on N, O, S and halogens are free to move, so the names are of the starting forms.", "total_charge": 0, "method": {"search": "A learned potential (OrbMol-v2), with a correction for the solvent that we fitted to DFT, searched at random for the complexes, intermediates and saddles, with protons passing directly or by way of the other molecules. It kept only paths on which the named etchant breaks the named bond, though a water may bind the centre too, and which leave the cluster's other bonds whole. So an attack by another of the molecules, on another bond or on a capping group may be faster. Most of that search ran on a quicker network that we taught to copy the potential, which then refined the lowest. All structures are closed shells, so no path by way of radicals, or of the solid's own electrons and holes, was searched.", "structures_and_vibrations": "B3LYP-D4 in PySCF, in a C-PCM continuum of water with SMD's radii (but at least 2 Å for metals), then converged the lowest candidates, followed each saddle downhill to both its ends by relaxations in short steps, and gave the vibrations, by differences of its forces. Its basis is def2-SVP on H to F, and def2-TZVP on heavier atoms without the main groups' f functions, with diffuse functions on N, chalcogens and halogens. Every structure, vibration and energy here is from DFT or beyond. ", "energies": "Final energies are single points by PySCF, in the def2-TZVPD basis with density fitting, in SMD's continuum of water at 25 °C, with SMD18's radii for Br and I and at least 2 Å for each metal. Elements past Kr have def2's scalar-relativistic core potentials, and there is no other relativity, no spin–orbit coupling and no counterpoise correction. The second continuum is C-PCM, with 1.2 times the van der Waals radii (1.32 Å for H, and at least 2.4 Å for metals) and no surface tensions. The values in a vacuum are on the same structures. There most ions with two or more negative charges don't bind their last electrons, which only the basis holds in. CCSD(T) is a composite estimate of its basis limit in a vacuum, with ωB97M-V's solvation energy added: Hartree–Fock in quadruple zeta, MP2's correlation extrapolated from triple and quadruple zeta (both by PySCF), and Psi4's DLPNO-CCSD(T) less its local MP2 in triple zeta, with its normal cut-offs, but for a tight one on pairs and looser ones on triples. The bases are jun-cc-pV(n+d)Z for H, B to F and Al to Cl, cc-pwCVnZ for the d block, and aug-cc-pwCVnZ less its highest diffuse shell for the heavier p block, with core potentials from Cu on. The d block's outer cores and the heavier p block's d shells are correlated, and other cores are frozen. On 14 small reactions of ours, the local approximation was 0.014 eV (0.6% of their mean size) from canonical CCSD(T) on average, and at most 0.04 eV (3%), and bound every complex a little too weakly.", "charges_and_bond_orders": "Charges, Wiberg's bond orders (both in intrinsic atomic orbitals) and frontier levels are ωB97M-V's in SMD. Atoms are numbered by their lines in that point's own structure, and angles are in degrees.", "free_energies": "A free energy adds to each method's energy the zero-point and thermal terms of a rigid rotor and harmonic oscillator, with Grimme's free-rotor entropy for soft modes, at 1 mol/L. Each state is the lowest arrangement that was found for it, with no symmetry number or entropy of conformers, so values are for one bond. Changes of conformer and of hydrogen bonds, the moves of protons away from an intermediate's centre or within the reactants' and products' complexes, and a metal's uptake of water are all taken to be fast.", "barriers_and_rates": "The barrier is the largest rise in free energy along the path, from the separate reactants, their complex, or any intermediate that is reached before that rise's top. B3LYP-D4, with estimated thermal terms, judges which minima off the path are so reached. But where such a minimum seemed deep enough to raise the barrier, and its way in lay within about 30 kJ/mol of that top, ωB97M-V at 25 °C settles it for all methods. Every method's barrier is along the path that is lowest by ωB97M-V, which needn't be its own lowest. Rates are Eyring's, with no tunnelling or recrossing. The continuum is that of pure water at 25 °C at every temperature, which is a rough stand-in for a hot or concentrated bath, and its own entropy is counted in the energy. Bringing molecules together costs a gas's entropy here, so a barrier from the separate reactants probably grows too fast with temperature, by roughly 15 kJ/mol in 100 K, and these rates give no reliable activation energy."}, "known_errors": "These calculations missed their check against measurements, in every method. On 31 measured rates of molecules in water, ωB97M-V's barriers are 13 kJ/mol (17%) off on average, which is over a hundredfold in rate. It orders 49 of 53 clearly different pairs of molecules' rates rightly, but its differences are about as far off as the measured ones are large. Against 19 etch rates of Si, Ge and their compounds, each taken as one site's barrier, it's 27 kJ/mol (30%) off, and orders only 16 of 21 clear pairs rightly, so it doesn't predict selectivities. Its 22 activation energies are 30 kJ/mol (51%) too low on average. No molecule tested an oxidation, fluoride's attack on Si, or any bond of Si or Ge but Si–O, and nothing tested HfO₂, ZrO₂, a low-k film or any III–V compound but AlN. In our own tests, three new searches in place of the one, with an earlier and less thorough way of following them up, moved 102 barriers by 4 kJ/mol (6%) on average, 13 of them by over 10, and by at most 26. Converging and vibrating the structures again in a triple-zeta basis on every atom moved 21 smaller cases' barriers by 1.2 kJ/mol (1.4%) on average, and by at most 4. The forces leave out the grid's response. Adding it, on a finer grid, moved 34 structures' free energies by 0.3 kJ/mol on average (0.4% of a typical barrier), and by at most 3.", "separate_reactants": {"about": "The zero of every level is the cluster alone at 1 mol/L, and the etchant together with its waters at 1 mol/L, each in the continuum.", "cluster": {"centre": "Si2", "centre's_charge": 1.87, "centre's_neighbours": [{"atoms": "Si2–C5", "group": "CH₂(Cl), which leaves", "length_ang": 1.867, "bond_order": 0.73, "charge": -0.72}, {"atoms": "Si2–O1", "group": "OH", "length_ang": 1.639, "bond_order": 0.75, "charge": -0.91, "hydrogen_bonds_accepted": 0, "angle_from_the_leaving_atom": 111}, {"atoms": "Si2–O3", "group": "OH", "length_ang": 1.641, "bond_order": 0.75, "charge": -0.91, "hydrogen_bonds_accepted": 0, "angle_from_the_leaving_atom": 112}, {"atoms": "Si2–O4", "group": "OH", "length_ang": 1.636, "bond_order": 0.77, "charge": -0.91, "hydrogen_bonds_accepted": 0, "angle_from_the_leaving_atom": 106}], "highest_filled_eV": -10.399, "lowest_empty_eV": 0.659}, "etchant_with_its_waters": {"molecules": "HF + 3 H₂O", "highest_filled_eV": -11.694}}, "mechanism": "associative: the centre takes a new group, and the bond breaks afterwards", "lowest_path_found": [{"point": "the reactants' complex", "molecules": "SiCH₅O₃Cl + HF + 3 H₂O", "free_energy_at_25_C_kJ_per_mol": {"ωB97M-V": 17.3, "PBE0-D3(BJ)": 11.7, "r²SCAN-D4": 10.4, "LC-ωPBE-D3(BJ)": 17.0, "CCSD(T)": 20.5, "ωB97M-V in C-PCM": 17.3}, "energy_without_thermal_terms_by_ωB97M-V_kJ_per_mol": -35.4, "centre": "Si2", "centre's_charge": 1.84, "centre's_neighbours": [{"atoms": "Si2–C5", "group": "CH₂(Cl), which leaves", "length_ang": 1.868, "bond_order": 0.75, "charge": -0.7}, {"atoms": "Si2–O1", "group": "OH", "length_ang": 1.627, "bond_order": 0.79, "charge": -0.93, "hydrogen_bonds_accepted": 0, "angle_from_the_leaving_atom": 109}, {"atoms": "Si2–O3", "group": "OH", "length_ang": 1.66, "bond_order": 0.7, "charge": -0.89, "hydrogen_bonds_accepted": 1, "angle_from_the_leaving_atom": 108}, {"atoms": "Si2–O4", "group": "OH", "length_ang": 1.63, "bond_order": 0.8, "charge": -0.93, "hydrogen_bonds_accepted": 0, "angle_from_the_leaving_atom": 108}]}, {"point": "saddle 1", "what": "Between the two ends of its descents, Si2–F7 forms, H16 moves from F7 to O9 and H19 moves from O9 to O8.", "unstable_mode_per_cm": "454i", "that_mode_mostly_changes": ["O8–H19", "O9–H19"], "free_energy_at_25_C_kJ_per_mol": {"ωB97M-V": 57.2, "PBE0-D3(BJ)": 56.7, "r²SCAN-D4": 47.4, "LC-ωPBE-D3(BJ)": 58.5, "CCSD(T)": 66.3, "ωB97M-V in C-PCM": 70.7}, "energy_without_thermal_terms_by_ωB97M-V_kJ_per_mol": -1.3, "centre": "Si2", "centre's_charge": 1.82, "centre's_neighbours": [{"atoms": "Si2–C5", "group": "CH₂(Cl), which leaves", "length_ang": 1.903, "bond_order": 0.7, "charge": -0.69}, {"atoms": "Si2–O1", "group": "OH", "length_ang": 1.688, "bond_order": 0.68, "charge": -0.88, "hydrogen_bonds_accepted": 1, "angle_from_the_leaving_atom": 120}, {"atoms": "Si2–O3", "group": "OH", "length_ang": 1.706, "bond_order": 0.64, "charge": -0.95, "hydrogen_bonds_accepted": 0, "angle_from_the_leaving_atom": 101}, {"atoms": "Si2–O4", "group": "OH", "length_ang": 1.672, "bond_order": 0.72, "charge": -0.92, "hydrogen_bonds_accepted": 0, "angle_from_the_leaving_atom": 117}, {"atoms": "Si2–F7", "group": "F", "length_ang": 1.936, "bond_order": 0.33, "charge": -0.63, "hydrogen_bonds_accepted": 1, "angle_from_the_leaving_atom": 82}], "other_changing_bonds": [{"atoms": "F7–H16", "length_ang": 1.509, "bond_order": 0.16}, {"atoms": "O8–H19", "length_ang": 1.239, "bond_order": 0.39}, {"atoms": "O9–H19", "length_ang": 1.18, "bond_order": 0.45}]}, {"point": "intermediate 1", "what": "an adduct", "molecules": "SiCH₅O₃ClF⁻ + H₃O⁺ + 2 H₂O", "free_energy_at_25_C_kJ_per_mol": {"ωB97M-V": 41.7, "PBE0-D3(BJ)": 39.1, "r²SCAN-D4": 30.9, "LC-ωPBE-D3(BJ)": 44.1, "CCSD(T)": 45.8, "ωB97M-V in C-PCM": 43.1}, "energy_without_thermal_terms_by_ωB97M-V_kJ_per_mol": -28.1, "centre": "Si2", "centre's_charge": 1.83, "centre's_neighbours": [{"atoms": "Si2–C5", "group": "CH₂(Cl), which leaves", "length_ang": 1.906, "bond_order": 0.71, "charge": -0.69}, {"atoms": "Si2–O1", "group": "OH", "length_ang": 1.692, "bond_order": 0.68, "charge": -0.88, "hydrogen_bonds_accepted": 1, "angle_from_the_leaving_atom": 118}, {"atoms": "Si2–O3", "group": "OH", "length_ang": 1.693, "bond_order": 0.68, "charge": -0.88, "hydrogen_bonds_accepted": 1, "angle_from_the_leaving_atom": 122}, {"atoms": "Si2–O4", "group": "OH", "length_ang": 1.775, "bond_order": 0.53, "charge": -0.84, "hydrogen_bonds_accepted": 1, "angle_from_the_leaving_atom": 97}, {"atoms": "Si2–F7", "group": "F", "length_ang": 1.757, "bond_order": 0.46, "charge": -0.66, "hydrogen_bonds_accepted": 0, "angle_from_the_leaving_atom": 86}]}, {"point": "saddle 2", "what": "Between the two ends of its descents, Si2–C5 breaks, H13 moves from O4 to C5 and H20 moves from O9 to O4.", "unstable_mode_per_cm": "391i", "that_mode_mostly_changes": ["C5–H13"], "free_energy_at_25_C_kJ_per_mol": {"ωB97M-V": 146.8, "PBE0-D3(BJ)": 143.3, "r²SCAN-D4": 133.4, "LC-ωPBE-D3(BJ)": 161.9, "CCSD(T)": 152.1, "ωB97M-V in C-PCM": 150.4}, "energy_without_thermal_terms_by_ωB97M-V_kJ_per_mol": 87.6, "centre": "Si2", "centre's_charge": 1.96, "centre's_neighbours": [{"atoms": "Si2–C5", "group": "CH₂(Cl), which leaves", "length_ang": 2.779, "bond_order": 0.15, "charge": -0.78}, {"atoms": "Si2–O1", "group": "OH", "length_ang": 1.634, "bond_order": 0.77, "charge": -0.9, "hydrogen_bonds_accepted": 0, "angle_from_the_leaving_atom": 84}, {"atoms": "Si2–O3", "group": "OH", "length_ang": 1.645, "bond_order": 0.73, "charge": -0.89, "hydrogen_bonds_accepted": 1, "angle_from_the_leaving_atom": 84}, {"atoms": "Si2–O4", "group": "OH", "length_ang": 1.654, "bond_order": 0.7, "charge": -0.91, "hydrogen_bonds_accepted": 1, "angle_from_the_leaving_atom": 71}, {"atoms": "Si2–F7", "group": "F", "length_ang": 1.623, "bond_order": 0.6, "charge": -0.6, "hydrogen_bonds_accepted": 0, "angle_from_the_leaving_atom": 173}], "other_changing_bonds": [{"atoms": "O4–H13", "length_ang": 1.029, "bond_order": 0.65}, {"atoms": "C5–H13", "length_ang": 1.811, "bond_order": 0.16}]}, {"point": "the products' complex", "molecules": "SiH₃O₃F + CH₃Cl + 3 H₂O", "free_energy_at_25_C_kJ_per_mol": {"ωB97M-V": -103.7, "PBE0-D3(BJ)": -97.9, "r²SCAN-D4": -106.2, "LC-ωPBE-D3(BJ)": -96.7, "CCSD(T)": -108.8, "ωB97M-V in C-PCM": -102.1}, "energy_without_thermal_terms_by_ωB97M-V_kJ_per_mol": -153.6, "centre": "Si2", "centre's_charge": 1.99, "centre's_neighbours": [{"atoms": "Si2–C5", "group": "CH₃(Cl), which leaves", "length_ang": 4.08, "bond_order": 0, "charge": -0.43}, {"atoms": "Si2–O1", "group": "OH", "length_ang": 1.619, "bond_order": 0.79, "charge": -0.95, "hydrogen_bonds_accepted": 0}, {"atoms": "Si2–O3", "group": "OH", "length_ang": 1.617, "bond_order": 0.79, "charge": -0.94, "hydrogen_bonds_accepted": 0}, {"atoms": "Si2–O4", "group": "OH", "length_ang": 1.622, "bond_order": 0.78, "charge": -0.94, "hydrogen_bonds_accepted": 0}, {"atoms": "Si2–F7", "group": "F", "length_ang": 1.619, "bond_order": 0.6, "charge": -0.6, "hydrogen_bonds_accepted": 0}], "imaginary_modes_counted_as_real_per_cm": ["29i"]}], "barrier": {"at_25_C_kJ_per_mol": {"ωB97M-V": 146.8, "PBE0-D3(BJ)": 143.3, "r²SCAN-D4": 133.4, "LC-ωPBE-D3(BJ)": 161.9, "CCSD(T)": 152.1, "ωB97M-V in C-PCM": 150.4}, "range_over_the_methods_kJ_per_mol": 28.5, "that_range_as_percent_of_ωB97M-V's_barrier": 19, "by_ωB97M-V_it_runs": "from the separate reactants to saddle 2", "its_parts_by_ωB97M-V_kJ_per_mol": {"energy_in_a_vacuum": 74.2, "the_continuum": 13.4, "zero_point_energy": 6.7, "thermal_enthalpy": -2.0, "minus_T_times_entropy": 54.5}, "the_same_rise_by_the_structures'_B3LYP-D4_kJ_per_mol": 157.9}, "rates": [{"celsius": 25, "barrier_by_ωB97M-V_kJ_per_mol": 146.8, "log10_of_the_rate_per_second_with_1_mol_per_L_of_etchant": {"ωB97M-V": -12.9, "PBE0-D3(BJ)": -12.3, "r²SCAN-D4": -10.6, "LC-ωPBE-D3(BJ)": -15.6, "CCSD(T)": -13.8, "ωB97M-V in C-PCM": -13.6}, "log10_of_the_dilute_rate_constant_from_the_separate_reactants_by_ωB97M-V_L_per_mol_s": -12.9}, {"celsius": 80, "barrier_by_ωB97M-V_kJ_per_mol": 157.3, "log10_of_the_rate_per_second_with_1_mol_per_L_of_etchant": {"ωB97M-V": -10.4, "PBE0-D3(BJ)": -9.9, "r²SCAN-D4": -8.4, "LC-ωPBE-D3(BJ)": -12.6, "CCSD(T)": -11.2, "ωB97M-V in C-PCM": -10.9}}], "net_reaction": {"about": "That bond's reaction with the neutral reagent, between separate molecules in the continuum with no explicit water, each at 1 mol/L but for water, which is pure. Against eight measured equilibria, ωB97M-V's net reactions are 28 kJ/mol (109%) too favourable for the four in which HF replaces a borate's OH, and 6 (47%) off on average for the rest. Against the NBS tables (Wagman et al., J. Phys. Chem. Ref. Data 11, Suppl. 2, 1982), ωB97M-V in SMD hydrates a lone HF 14 kJ/mol (43%) too weakly, and a water 4 kJ/mol (16%) too strongly, which by itself makes the side with HF too high.", "smiles": "F + O[Si](O)(O)CCl >> CCl + O[Si](O)(O)F", "free_energy_at_25_C_kJ_per_mol": {"ωB97M-V": -146.3, "PBE0-D3(BJ)": -140.0, "r²SCAN-D4": -151.9, "LC-ωPBE-D3(BJ)": -141.3, "CCSD(T)": -147.8, "ωB97M-V in C-PCM": -150.0}, "energy_without_thermal_terms_by_ωB97M-V_kJ_per_mol": -140.7}, "other_saddles_or_held_points": {"about": "These are the structures' own B3LYP-D4 energies, with no thermal terms, above the reactants' complex. None is on the paths above.", "list": [{"between": ["the reactants' complex", "an adduct"], "is_a_saddle": true, "energy_kJ_per_mol": 66.7, "changing_bonds_ang": ["Si–F 2.36", "O–H 1.50", "O–H 1.07", "O–H 1.04", "O–H 1.42"]}, {"between": ["intermediate 1", "an adduct"], "is_a_saddle": true, "energy_kJ_per_mol": 68.1, "changing_bonds_ang": ["O–H 1.59", "O–H 1.28", "O–H 1.15"]}, {"between": ["the products' complex", "an adduct"], "is_a_saddle": true, "energy_kJ_per_mol": 161.8, "changing_bonds_ang": ["Si–C 2.43", "C–H 1.54", "O–H 1.12"]}]}, "starts_in_the_search": 8352, "series": ["Si(OH)₃ bound to an organic group, in which what changes is the group that leaves", "Si(OH)₃–CH₂Cl with each etchant"], "structures_ang": {"the separate cluster": ["O 1.268 0.810 -1.209", "Si 0.463 0.062 0.006", "O 0.929 -1.512 -0.029", "O 0.839 0.818 1.407", "C -1.383 0.252 -0.204", "Cl -2.300 -0.681 1.063", "H 1.283 0.409 -2.092", "H 0.562 -2.136 0.615", "H 1.751 0.803 1.734", "H -1.716 -0.127 -1.179", "H -1.695 1.302 -0.113"], "the reactants' complex": ["O -1.490 0.471 0.300", "Si -0.931 -0.167 -1.088", "O -0.448 -1.710 -0.710", "O 0.279 0.679 -1.779", "C -2.338 -0.277 -2.312", "Cl -2.938 1.364 -2.824", "F 2.675 0.594 -0.647", "O 0.054 2.037 1.911", "O 2.114 0.271 1.624", "O 0.835 -2.070 1.725", "H -0.931 1.051 0.872", "H -0.062 -2.260 -1.410", "H 1.186 0.662 -1.385", "H -2.035 -0.802 -3.228", "H -3.198 -0.805 -1.879", "H 2.436 0.440 0.405", "H -0.310 2.189 2.799", "H 0.239 2.923 1.557", "H 1.404 0.933 1.817", "H 1.672 -0.625 1.702", "H 1.417 -2.844 1.691", "H 0.371 -2.054 0.857"], "saddle 1": ["O 1.424 0.896 -0.677", "Si 0.275 1.630 0.318", "O 1.476 1.945 1.487", "O -0.158 3.226 0.072", "C -0.940 0.552 1.310", "Cl -0.750 0.569 3.127", "F -0.956 1.218 -1.118", "O -0.169 -2.697 -0.460", "O -1.371 -1.151 -1.879", "O 2.090 -1.589 0.221", "H 1.085 0.677 -1.557", "H 1.139 2.189 2.359", "H -0.857 3.339 -0.588", "H -1.975 0.865 1.125", "H -0.850 -0.501 1.012", "H -1.236 -0.194 -1.570", "H -0.663 -2.851 0.363", "H 0.723 -2.295 -0.189", "H -0.797 -1.894 -1.164", "H -2.324 -1.336 -1.833", "H 1.976 -0.660 -0.102", "H 2.858 -1.940 -0.255"], "intermediate 1": ["O 0.703 -1.299 -0.738", "Si 0.150 -0.927 0.816", "O 0.618 0.526 1.548", "O -1.245 -0.047 0.158", "C -0.853 -2.259 1.740", "Cl -2.596 -2.514 1.255", "F 1.575 -1.687 1.509", "O 0.539 3.023 0.451", "O 0.752 0.462 -2.813", "O -0.886 1.856 -1.372", "H 0.627 2.150 0.914", "H 1.442 0.434 2.048", "H -1.980 -0.611 -0.127", "H -0.873 -2.034 2.816", "H -0.376 -3.239 1.613", "H 1.518 -1.823 -0.733", "H 1.441 3.272 0.196", "H -0.313 2.451 -0.779", "H 0.367 0.061 -3.608", "H 0.756 -0.255 -2.126", "H -0.258 1.432 -2.051", "H -1.108 1.027 -0.716"], "saddle 2": ["O -0.961 2.696 1.612", "Si -0.023 1.417 1.223", "O 0.943 1.566 -0.101", "O -0.616 -0.105 1.487", "C -2.013 0.891 -0.645", "Cl -1.107 0.568 -2.269", "F 1.101 1.538 2.386", "O 2.867 -0.500 -0.127", "O 0.945 -2.023 0.619", "O -0.229 -2.497 -1.606", "H -1.748 2.826 1.062", "H 0.511 1.388 -0.960", "H -1.314 -0.054 0.732", "H -2.862 0.187 -0.711", "H -2.441 1.893 -0.819", "H 0.472 -2.273 -0.262", "H 2.364 0.345 -0.147", "H 3.574 -0.367 0.525", "H 1.785 -1.489 0.350", "H 0.334 -1.341 1.058", "H -1.025 -3.046 -1.515", "H -0.554 -1.618 -1.893"], "the products' complex": ["O 0.234 -0.017 1.919", "Si 0.011 -1.523 1.370", "O -1.506 -2.027 1.612", "O 0.460 -1.732 -0.175", "C -0.729 1.485 -1.286", "Cl -2.053 2.228 -0.298", "F 0.892 -2.530 2.282", "O 2.397 -0.192 -1.300", "O -3.480 -0.743 0.329", "O 2.303 1.380 0.979", "H 2.113 0.222 -2.131", "H -2.243 -1.562 1.130", "H 1.178 -1.186 -0.583", "H -0.699 2.008 -2.248", "H 0.207 1.610 -0.734", "H 1.002 0.533 1.593", "H 3.229 -0.645 -1.513", "H -0.966 0.424 -1.419", "H -3.186 0.168 0.147", "H -3.645 -1.126 -0.547", "H 2.425 0.932 0.111", "H 2.054 2.292 0.762"]}, "run_times": ["search by a learned potential (OrbMol-v2) plus a model of solvation, 3 runs (11 to 22 atoms): 54 to 1,103 s each on 16 vCPUs (AMD EPYC, Intel Xeon).", "convergence of saddles, with the descents to their ends, by B3LYP-D4 in C-PCM water, in PySCF, 4 runs (22 atoms): 451 to 805 s each on 8 vCPUs (AMD EPYC).", "relaxation of the lowest candidates by B3LYP-D4 in C-PCM water, in PySCF, 3 runs (22 atoms): 158 to 355 s each on 8 vCPUs (AMD EPYC).", "vibrations by B3LYP-D4 in C-PCM water, in PySCF, 5 runs (22 atoms): 392 to 550 s each on 16 vCPUs (AMD EPYC, Intel Xeon).", "def2-TZVPD single points in PySCF, in four functionals in SMD water, and in ωB97M-V also in C-PCM and a vacuum, 11 runs (2 to 22 atoms): 11 to 1,015 s each on 4 vCPUs (AMD EPYC, Intel Xeon).", "relaxation of the lowest candidates by B3LYP-D4 in C-PCM water, in PySCF, 5 runs (2 to 11 atoms): 12 to 117 s each on 4 vCPUs (AMD EPYC).", "vibrations by B3LYP-D4 in C-PCM water, in PySCF, 5 runs (2 to 11 atoms): 7 to 154 s each on 4 vCPUs (AMD EPYC).", "search by a learned potential (OrbMol-v2) plus a model of solvation, 3 runs (2 to 8 atoms): 11 to 142 s each on 4 vCPUs (AMD EPYC)."]}